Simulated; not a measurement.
{"formula": "Bi3InSn2Se8", "space_group": "C2/m", "property": "Bader charges", "method": {"name": "r²SCAN+rVV10, with Bader's analysis of the density", "program": "our DFT code", "known_error": "In our tests on over 100 crystals, our DFT code's and VASP's mean charges of an element differed by 0.01 e in the median, and by about 0.3 e at most, in perchlorates, where our DFT code's match a calculation with all the electrons."}, "notes": ["Sites are numbered by element in the order of the structure's list, and are given only where an element's atoms differ by 0.05 e or more.", "A Bader charge is not an oxidation state: in a salt it's usually smaller, and in an alloy it also counts how the atoms share the space.", "Our own script averages the atoms' charges, and gives any maximum of the density on a bond between two like atoms of a non-metal or metalloid to those atoms.", "The values leave out spin–orbit coupling.", "The remaining notes are on the crystal's structure and ground state.", "Without spin–orbit coupling, the gap in r²SCAN+rVV10 of a compound of Pb, Bi or Po can be far wider than the real one, as it is in PbTe and Bi₂Te₃.", "With spin–orbit coupling a gap in r²SCAN+rVV10 is usually too narrow, so it needn't be nearer the real one than the gap without."], "values": {"mean_charges_e": {"Bi": 1.13, "In": 1.24, "Sn": 0.94, "Se": -0.81}, "charges_of_unlike_sites_e": {"Se1": -0.71, "Se2": -0.86, "Se3": -0.85, "Se4": -0.83}, "mean_basin_volumes_Å3": {"Bi": 23.8, "In": 17.4, "Sn": 25.8, "Se": 31.9}}, "structure": {"cell": {"a": 13.636, "b": 4.123, "c": 15.429, "beta": 114.09}, "sites": [["Bi", "2a", 0, 0, 0], ["Bi", "4i", 0.3495, 0, 0.1396], ["In", "2d", 0, 0.5, 0.5], ["Sn", "4i", 0.2819, 0, 0.6428], ["Se", "4i", 0.0028, 0, 0.1918], ["Se", "4i", 0.1184, 0, 0.4648], ["Se", "4i", 0.3354, 0, 0.9365], ["Se", "4i", 0.3397, 0, 0.3209]], "relaxed_in": "r²SCAN+rVV10", "starting_structure": "a calculated one from the Open Quantum Materials Database"}, "ground_state": {"method": "r²SCAN+rVV10", "program": "our DFT code", "energy_above_hull_meV_per_atom": 8, "magnetic_order": "none"}, "run_times": {"this_property": ["Our DFT code, r²SCAN+rVV10 single point with Bader charges (14 atoms, 135 k-points): 16 s on 16 vCPUs (AMD EPYC)."]}}